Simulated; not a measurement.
{"formula": "CuBr", "space_group": "F-43m", "property": "each d shell's own U and V, and the gap and moments with them", "method": {"name": "linear response for U and V in r²SCAN, starting from the crystal as relaxed in r²SCAN", "program": "dft", "settings": {"element": "Cu"}, "run_in": "r²SCAN+U+V", "as_run": ["Linear response in the DFT code, in r²SCAN, gives this crystal no U. Cu has a full d shell, with every orbital at least 98% filled, and a full shell barely responds to a shift of its levels, so that a U from it would mean nothing."], "in_general": "U, the repulsion within a d shell, and V, that with the ligands' p shells, come from their occupations' response to shifted levels, self-consistently in r²SCAN, on the ground state's structure and magnetic order. A U belongs to its functional and orbitals, here the 2+ ions'. Gaps missed measured ones by 0.4 eV on average in chlorides, bromides and chalcogenides, and 1 in oxides. MnF₂'s is over 3 eV too narrow. The DFT code calculates the states, their responses and each U and V. Our own scripts take means, gaps and orbitals' shares from its outputs, and the middle of any V that it gives only as a range."}, "values": {"mean_U_by_linear_response_in_r²SCAN_in_eV": null, "mean_V_to_the_ligands_by_linear_response_in_r²SCAN_in_eV": null, "band_gap_by_r²SCAN+U+V_in_eV": null, "band_gap_by_r²SCAN+U_with_its_own_U_and_no_V_in_eV": null, "largest_moment_of_an_atom_by_r²SCAN+U+V_in_μB": null}, "structure": {"cell": {"a": 5.656}, "sites": [["Cu", "4a", 0, 0, 0], ["Br", "4c", 0.25, 0.25, 0.25]], "relaxed_in": "r²SCAN", "starting_structure": "a measured one from the Crystallography Open Database"}, "notes_on_the_results": {"notes": ["Linear response in the DFT code, in r²SCAN, gives this crystal no U. Cu has a full d shell, with every orbital at least 98% filled, and a full shell barely responds to a shift of its levels, so that a U from it would mean nothing."]}, "run_times": {"this_calculation": ["r²SCAN+U+V ground state (2 atoms, 3×3×3 k-mesh): 3 s on 4 vCPUs (Intel Xeon)."]}}